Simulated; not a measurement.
{"formula": "HfIrCu4", "space_group": "F-43m", "property": "Bader charges", "method": {"name": "r²SCAN, with Bader's analysis of the density", "program": "our DFT code", "known_error": "In our tests on over 100 crystals, our DFT code's and VASP's mean charges of an element differed by 0.01 e in the median, and by about 0.3 e at most, in perchlorates, where our DFT code's match a calculation with all the electrons."}, "notes": ["A Bader charge is not an oxidation state: in a salt it's usually smaller, and in an alloy it also counts how the atoms share the space.", "Our own script averages the atoms' charges, and gives any maximum of the density on a bond between two like atoms of a non-metal or metalloid to those atoms.", "Electrons between the atoms, as in an electride, count as an atom's unless the density has a maximum there.", "The values leave out spin–orbit coupling."], "values": {"mean_charges_e": {"Hf": 1.78, "Ir": -1.14, "Cu": -0.16}, "mean_basin_volumes_Å3": {"Hf": 12.5, "Ir": 20.4, "Cu": 11.4}}, "structure": {"cell": {"a": 6.792}, "sites": [["Hf", "4a", 0, 0, 0], ["Ir", "4c", 0.25, 0.25, 0.25], ["Cu", "16e", 0.6245, 0.6245, 0.6245]], "relaxed_in": "r²SCAN", "starting_structure": "a calculated one from the Alexandria database"}, "ground_state": {"method": "r²SCAN", "program": "our DFT code", "energy_above_hull_meV_per_atom": 53, "magnetic_order": "none"}, "run_times": {"this_property": ["Our DFT code, r²SCAN single point with Bader charges (6 atoms, 10×10×10 k-mesh): 16 s on 4 vCPUs (AMD EPYC)."]}}